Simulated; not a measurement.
{"material": "amorphous SiO₂/largely crystalline HfO₂ with an oxide layer of 75% Ta and 25% Y", "family": "dipole layers between amorphous silica and largely crystalline hafnia", "design": {"dopant": "Ta", "codopant": "Y", "share": 25}, "added_cations_1e14_per_cm2": {"Ta": 5.44, "Y": 1.81}, "method": "Learned potentials made this structure. NEP89 quenched the two films, and PET-MAD relaxed them, and then, with every mass set to 25 u, melted the middle of the stack at 5000 K, held it at 3200 K for 4.5 ps, cooled it to 1400 K in 9 ps and then to 100 K, and relaxed it. r²SCAN at 500 eV (PAW, Γ point, dipole correction) then relaxed it for up to 12 steps, towards 0.12 eV/Å. Atoms tagged 0 stayed where the potentials put them, and those tagged 2 moved as one body. The undoped stacks' and crystalline oxides' values were calculated beforehand in the DFT code, with the same PAW files. A threshold shift is the vacuum step of a blank, which is the same stack with a layer of HfO₂, less this stack's.", "check_against_measurements": "This method missed its check: for six elements, differences between mean shifts were 0.32 V off, where 0.25 was allowed and predicting no change gives 0.44. That supports a large change's direction, and not its size. The other quantities are unchecked. Measured with Y alone, in other stacks: −0.14 V for 0.1 nm of its oxide, and −0.22 V for 0.7 nm (Zheng et al., IEEE Transactions on Electron Devices, 2022).", "limits": "There is no silicon channel, gate metal or fixed charge, and the layer was put at the interface by hand. The potentials have no explicit long-range electrostatics. PET-MAD's energies favour large dipoles more than r²SCAN's do, so it probably exaggerates differences between layers. The slab's free faces can set its gap. The melt's height is fixed by an assumed volume for each oxide, which the added thickness mostly repeats.", "note": "This is one small glass. Its step scatters from glass to glass by 0.6 to 1.2 V, depending on the layer, so only the mean of many is a prediction. A state's shares are as the DFT code divides it among the atoms, and another division would give other shares.", "zero_of_the_shifts": "The blank only adds HfO₂ to HfO₂, which should shift nothing, yet its vacuum step lies 0.26 ± 0.05 V from that of the stack with no layer, for an unknown cause. So the zero of these shifts is unsure by about that much, and those from the blank were mostly more negative than the measured ones. This layer's mean shift is negative from the blank and positive from the stack with no layer, so the calculation doesn't show which way it moves a threshold.", "threshold_shift_of_all_cells_V": {"mean": -0.207, "standard_error": 0.069, "cells": 126, "mean_from_the_stack_with_no_layer": 0.056}, "r2SCAN": {"vacuum_step_hafnia_less_silica_eV": -0.599, "slab_gap_eV": 3.919, "highest_filled_state_shares": {"Si": 0.0, "O": 0.93, "Hf": 0.0, "Ta": 0.01, "Y": 0.06}, "lowest_empty_state_shares": {"Si": 0.0, "O": 0.34, "Hf": 0.02, "Ta": 0.62, "Y": 0.01}, "threshold_shift_V": -1.318, "largest_force_left_eV_per_angstrom": 0.117, "dopants": {"Ta": {"effective_coordination_number": 4.71, "oxygen_bond_angstrom": 1.914, "share_of_its_oxygens_on_Si": 0.24, "share_of_its_oxygens_on_Hf": 0.44}, "Y": {"effective_coordination_number": 4.41, "oxygen_bond_angstrom": 2.198, "share_of_its_oxygens_on_Si": 0.1, "share_of_its_oxygens_on_Hf": 0.4}}, "Si_O_Si_bridges": 45, "oxygens_on_one_Si": 6, "O_O_bonds": 0}, "structure_from_the_learned_potentials": {"cell_angstrom": [10.5, 10.5, 30.0], "elements": "Si Si O O Si O Si O O O O O Si O O O Si O O O O Si O O Si O O O O O Si O O O O O O Si O O Si O O O Si O O O O O O Si O Si O O O Si O Si Si O Si Si Si Si Si O Si O Si O O O O Hf O Hf O O Hf O O Hf Hf Hf O Hf Hf O Hf O O O O O O O O Hf Hf O O O Hf Hf O Hf O O O O O Hf O O Hf Hf O O O Hf O O O O O Hf O O O Hf Hf O O O O Hf Hf Hf O O O O O O Ta O Y Ta O Ta O Y O Ta O Ta O O O O O O Ta O O O O O", "tags": "11101100101010010100111100111001100011101110011100100000011110100000011022212222111112112111122221212221221222112112221111211121112221221121212111111111111111111111111111", "positions_angstrom": [[8.183, 8.096, 11.219], [9.741, 3.982, 11.768], [9.43, 7.543, 10.285], [8.092, 8.083, 7.948], [0.051, 2.289, 9.173], [8.386, 8.15, 12.82], [3.524, 4.917, 7.973], [3.116, 3.634, 7.029], [4.977, 0.228, 10.79], [4.098, 6.416, 5.482], [4.507, 2.786, 11.67], [0.769, 2.7, 6.052], [2.776, 8.617, 11.821], [2.774, 8.664, 6.452], [2.64, 6.227, 7.614], [7.643, 1.57, 9.898], [5.498, 5.743, 6.114], [10.336, 3.114, 10.538], [1.29, 6.825, 5.526], [4.812, 10.078, 6.046], [2.426, 10.086, 11.092], [4.812, 3.565, 10.204], [6.984, 7.018, 10.914], [3.814, 8.277, 10.551], [6.309, 0.128, 6.24], [5.06, 5.32, 7.62], [3.6, 8.74, 13.201], [3.114, 5.544, 12.988], [3.589, 4.408, 9.539], [6.863, 2.955, 7.683], [2.055, 2.389, 7.009], [5.166, 2.284, 9.29], [6.202, 9.184, 13.693], [10.346, 6.828, 7.867], [1.585, 2.335, 8.567], [8.13, 5.674, 8.961], [7.961, 9.554, 10.527], [8.247, 1.736, 13.04], [6.727, 1.697, 12.429], [6.619, 6.899, 6.058], [8.716, 0.483, 10.479], [10.022, 0.762, 9.519], [8.245, 1.307, 14.598], [3.594, 10.123, 8.481], [2.75, 7.057, 6.221], [8.506, 4.926, 11.374], [6.072, 4.552, 10.432], [4.553, 0.668, 13.369], [6.418, 1.572, 5.48], [9.166, 7.465, 5.626], [9.078, 0.762, 12.033], [3.431, 10.082, 6.874], [10.021, 4.987, 6.115], [7.791, 7.989, 6.34], [2.642, 0.963, 6.51], [6.151, 4.342, 5.506], [6.517, 0.387, 7.825], [4.677, 9.646, 14.006], [1.524, 7.66, 12.219], [3.743, 9.874, 10.081], [5.214, 1.277, 12.029], [9.66, 3.036, 8.036], [7.37, 5.51, 10.401], [9.029, 7.041, 8.787], [10.364, 6.546, 6.256], [6.956, 3.012, 6.05], [6.589, 1.735, 8.71], [8.534, 3.008, 5.653], [9.867, 3.431, 6.461], [9.111, 3.104, 12.973], [7.441, 8.231, 14.174], [7.341, 9.453, 5.787], [6.006, 7.432, 24.513], [8.398, 9.18, 22.506], [3.198, 0.431, 24.461], [5.431, 4.132, 18.832], [5.676, 2.181, 22.702], [9.815, 0.428, 22.991], [6.005, 0.432, 24.514], [3.148, 9.182, 22.504], [0.294, 7.432, 19.071], [10.24, 6.252, 14.338], [4.874, 2.219, 19.255], [3.067, 2.169, 20.324], [0.362, 3.901, 19.078], [7.149, 9.18, 24.091], [1.868, 5.629, 15.367], [8.239, 2.226, 20.463], [4.564, 7.431, 22.987], [6.838, 0.656, 17.231], [2.888, 9.232, 20.389], [9.575, 2.25, 18.993], [4.662, 5.522, 15.728], [5.676, 5.68, 22.701], [3.148, 2.182, 22.504], [0.756, 0.428, 24.517], [3.148, 5.684, 22.504], [3.058, 7.558, 16.922], [8.446, 3.932, 24.465], [8.188, 5.662, 20.358], [1.901, 5.678, 24.092], [6.005, 3.932, 24.515], [0.426, 9.18, 22.704], [1.785, 10.478, 16.092], [7.15, 5.68, 24.092], [1.901, 2.179, 24.092], [9.652, 5.626, 18.952], [7.15, 2.18, 24.092], [0.756, 3.929, 24.52], [3.196, 3.931, 24.46], [4.268, 9.041, 18.82], [3.812, 0.665, 17.606], [8.397, 2.182, 22.507], [5.654, 7.464, 19.385], [1.604, 2.099, 18.763], [3.197, 7.432, 24.463], [9.813, 7.429, 22.992], [4.564, 3.932, 22.987], [4.304, 0.318, 20.784], [1.767, 7.469, 20.513], [4.283, 4.108, 20.786], [2.91, 5.695, 20.359], [0.425, 5.679, 22.705], [9.545, 3.969, 20.892], [4.276, 5.954, 18.742], [9.548, 7.392, 20.809], [0.425, 2.179, 22.707], [5.51, 0.298, 18.838], [1.803, 3.927, 20.513], [1.644, 9.299, 18.601], [0.757, 7.429, 24.516], [1.902, 9.178, 24.091], [9.813, 3.929, 22.992], [9.808, 0.518, 17.102], [8.446, 7.431, 24.466], [8.447, 0.43, 24.464], [7.079, 0.597, 20.221], [8.166, 9.191, 20.383], [4.565, 0.432, 22.989], [0.236, 0.444, 19.113], [5.676, 9.182, 22.701], [9.561, 0.414, 20.853], [8.397, 5.683, 22.507], [7.054, 7.441, 20.829], [3.5, 3.905, 17.595], [0.51, 3.99, 16.967], [6.673, 5.079, 15.665], [9.614, 9.152, 18.993], [2.312, 2.177, 16.578], [1.399, 6.09, 13.314], [0.54, 4.821, 12.248], [3.025, 9.52, 16.978], [8.24, 9.046, 15.361], [4.264, 3.964, 13.809], [7.052, 3.798, 20.162], [8.285, 0.255, 16.172], [6.296, 3.875, 17.076], [10.319, 5.624, 16.136], [4.38, 9.523, 15.558], [6.463, 4.02, 14.233], [0.013, 7.198, 17.032], [2.932, 2.83, 14.747], [4.282, 7.428, 20.896], [6.78, 5.886, 18.842], [3.124, 5.671, 16.877], [1.71, 5.732, 18.6], [6.939, 6.847, 14.784], [6.782, 9.035, 18.851], [1.772, 0.438, 20.58], [8.526, 5.111, 16.162]]}, "structure_after_r2SCAN": {"cell_angstrom": [10.5, 10.5, 30.0], "elements": "Si Si O O Si O Si O O O O O Si O O O Si O O O O Si O O Si O O O O O Si O O O O O O Si O O Si O O O Si O O O O O O Si O Si O O O Si O Si Si O Si Si Si Si Si O Si O Si O O O O Hf O Hf O O Hf O O Hf Hf Hf O Hf Hf O Hf O O O O O O O O Hf Hf O O O Hf Hf O Hf O O O O O Hf O O Hf Hf O O O Hf O O O O O Hf O O O Hf Hf O O O O Hf Hf Hf O O O O O O Ta O Y Ta O Ta O Y O Ta O Ta O O O O O O Ta O O O O O", "tags": "11101100101010010100111100111001100011101110011100100000011110100000011022212222111112112111122221212221221222112112221111211121112221221121212111111111111111111111111111", "positions_angstrom": [[8.154, 8.147, 11.173], [9.755, 4.045, 11.722], [9.416, 7.562, 10.278], [8.092, 8.083, 7.948], [0.056, 2.296, 9.172], [8.34, 8.284, 12.762], [3.524, 4.917, 7.973], [3.116, 3.634, 7.029], [4.947, 0.308, 10.798], [4.098, 6.416, 5.482], [4.457, 2.869, 11.622], [0.769, 2.7, 6.052], [2.654, 8.818, 11.841], [2.774, 8.664, 6.452], [2.64, 6.227, 7.614], [7.666, 1.606, 9.869], [5.498, 5.743, 6.114], [10.338, 3.138, 10.518], [1.29, 6.825, 5.526], [4.812, 10.078, 6.046], [2.377, 10.265, 11.043], [4.808, 3.598, 10.165], [6.964, 7.056, 10.878], [3.729, 8.394, 10.629], [6.309, 0.128, 6.24], [5.06, 5.32, 7.62], [3.44, 8.981, 13.238], [3.034, 5.847, 12.807], [3.565, 4.428, 9.531], [6.863, 2.955, 7.683], [2.055, 2.389, 7.009], [5.167, 2.309, 9.27], [6.101, 9.307, 13.481], [10.346, 6.828, 7.867], [1.585, 2.335, 8.567], [8.13, 5.674, 8.961], [7.955, 9.585, 10.441], [8.218, 1.83, 12.951], [6.708, 1.824, 12.325], [6.619, 6.899, 6.058], [8.72, 0.503, 10.448], [10.034, 0.767, 9.503], [8.13, 1.454, 14.51], [3.594, 10.123, 8.481], [2.75, 7.057, 6.221], [8.485, 4.955, 11.358], [6.05, 4.595, 10.401], [4.521, 0.857, 13.373], [6.418, 1.572, 5.48], [9.166, 7.465, 5.626], [9.038, 0.794, 12.005], [3.431, 10.082, 6.874], [10.021, 4.987, 6.115], [7.791, 7.989, 6.34], [2.642, 0.963, 6.51], [6.151, 4.342, 5.506], [6.517, 0.387, 7.825], [4.633, 9.815, 13.954], [1.348, 7.926, 12.19], [3.71, 9.962, 10.093], [5.186, 1.388, 12.009], [9.66, 3.036, 8.036], [7.354, 5.542, 10.391], [9.029, 7.041, 8.787], [10.364, 6.546, 6.256], [6.956, 3.012, 6.05], [6.589, 1.735, 8.71], [8.534, 3.008, 5.653], [9.867, 3.431, 6.461], [9.141, 3.153, 12.921], [7.339, 8.411, 14.065], [7.341, 9.453, 5.787], [5.866, 7.737, 24.217], [8.258, 9.486, 22.21], [3.059, 0.736, 24.165], [5.29, 4.412, 18.584], [5.537, 2.487, 22.406], [9.675, 0.733, 22.695], [5.866, 0.737, 24.218], [3.009, 9.488, 22.208], [0.147, 7.744, 18.76], [10.051, 6.339, 14.114], [4.776, 2.501, 19.018], [2.944, 2.468, 20.033], [0.223, 4.172, 18.823], [7.01, 9.486, 23.795], [1.72, 5.931, 15.153], [8.082, 2.512, 20.176], [4.424, 7.737, 22.691], [6.843, 0.997, 17.107], [2.759, 9.522, 20.113], [9.425, 2.53, 18.711], [4.545, 5.748, 15.567], [5.537, 5.986, 22.405], [3.008, 2.488, 22.208], [0.617, 0.733, 24.221], [3.008, 5.99, 22.208], [2.9, 7.812, 16.683], [8.307, 4.238, 24.169], [8.058, 5.953, 20.049], [1.762, 5.984, 23.796], [5.866, 4.238, 24.219], [0.287, 9.485, 22.408], [1.807, 10.691, 15.655], [7.011, 5.986, 23.796], [1.762, 2.484, 23.796], [9.522, 5.911, 18.632], [7.011, 2.486, 23.796], [0.616, 4.235, 24.224], [3.057, 4.236, 24.164], [4.14, 9.32, 18.552], [3.633, 0.959, 17.39], [8.258, 2.488, 22.211], [5.528, 7.749, 19.087], [1.461, 2.395, 18.503], [3.058, 7.737, 24.167], [9.674, 7.734, 22.696], [4.425, 4.238, 22.691], [4.172, 0.605, 20.494], [1.624, 7.774, 20.205], [4.146, 4.411, 20.501], [2.768, 5.999, 20.088], [0.286, 5.984, 22.409], [9.41, 4.267, 20.588], [4.133, 6.238, 18.475], [9.409, 7.693, 20.486], [0.286, 2.485, 22.411], [5.375, 0.591, 18.579], [1.67, 4.227, 20.238], [1.506, 9.61, 18.304], [0.618, 7.734, 24.22], [1.763, 9.483, 23.795], [9.674, 4.234, 22.696], [9.881, 0.81, 16.82], [8.307, 7.737, 24.17], [8.307, 0.735, 24.168], [6.931, 0.874, 19.988], [8.022, 9.488, 20.099], [4.426, 0.738, 22.693], [0.115, 0.75, 18.868], [5.536, 9.487, 22.405], [9.42, 0.71, 20.57], [8.258, 5.989, 22.211], [6.915, 7.719, 20.526], [3.336, 4.156, 17.408], [0.404, 4.235, 16.711], [6.53, 5.256, 15.491], [9.449, 9.47, 18.676], [2.099, 2.398, 16.307], [1.293, 6.282, 13.183], [0.54, 4.927, 12.126], [2.918, 9.77, 16.733], [8.08, 9.242, 15.268], [4.142, 4.226, 13.602], [6.922, 4.105, 19.892], [8.257, 0.448, 16.076], [6.147, 4.007, 16.859], [10.147, 5.865, 15.94], [4.494, 9.696, 15.532], [6.331, 4.227, 14.032], [-0.152, 7.508, 16.732], [2.716, 3.217, 14.541], [4.149, 7.72, 20.602], [6.649, 6.17, 18.514], [2.971, 5.914, 16.676], [1.564, 6.023, 18.321], [6.811, 7.034, 14.656], [6.647, 9.327, 18.571], [1.648, 0.732, 20.308], [8.378, 5.29, 16.006]]}, "run_times": ["melt and quench of 2 cells with the learned potential PET-MAD, 64 runs (170 atoms): 2,291 to 6,774 s each on 4 vCPUs (AMD EPYC, Intel Xeon).", "r²SCAN relaxation, 128 runs (170 atoms): 118 to 1,296 s each on 16 vCPUs (AMD EPYC, Intel Xeon).", "HSE06 single point, 4 runs (170 atoms): 442 to 1,157 s each on 16 vCPUs (AMD EPYC)."]}